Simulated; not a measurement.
{"formula": "Zn2In2S5", "space_group": "R3m", "property": "relaxed structure and ground state", "method": {"name": "revPBE+D3", "program": "dft", "in_general": "The crystal is relaxed with density functional theory in a plane-wave PAW code, using revPBE+D3, with spin. That is revPBE, a GGA functional, with the D3(BJ) correction for dispersion forces. DFT starts from a learned potential's guess (PET-MAD or PET-OMat) where that lies near the starting structure, and from the starting structure too where the guess goes far. A few collinear magnetic orders are tried wherever a moment survives, and the relaxation keeps the starting symmetry unless such an order lowers it. All this is at 0 K, for perfectly ordered crystals, without zero-point energy, spin–orbit coupling or a Hubbard U."}, "structure": {"cell": {"a": 3.852, "c": 45.189}, "sites": [["Zn", "3a", 0, 0, 0], ["Zn", "3a", 0, 0, 0.1685], ["In", "3a", 0, 0, 0.4074], ["In", "3a", 0, 0, 0.5845], ["S", "3a", 0, 0, 0.0973], ["S", "3a", 0, 0, 0.2223], ["S", "3a", 0, 0, 0.3521], ["S", "3a", 0, 0, 0.4873], ["S", "3a", 0, 0, 0.9506]], "relaxed_in": "revPBE+D3", "starting_structure": "a calculated one from the Materials Project", "before_relaxation": {"space_group": "R3m", "cell": {"a": 3.922, "c": 46.897}, "sites": [["Zn", "3a", 0, 0, 0], ["Zn", "3a", 0, 0, 0.1711], ["In", "3a", 0, 0, 0.4051], ["In", "3a", 0, 0, 0.5868], ["S", "3a", 0, 0, 0.094], ["S", "3a", 0, 0, 0.2259], ["S", "3a", 0, 0, 0.3517], ["S", "3a", 0, 0, 0.4911], ["S", "3a", 0, 0, 0.9521]]}}, "values": {"volume_Å3_per_atom": 21.5, "density_g_per_cm3": 4.47, "formation_energy_eV_per_atom": -0.63, "band_gap_eV": 0.3, "least_direct_gap_eV": 0.3, "magnetic_order": "none"}, "notes_on_the_results": {"notes": ["Relaxed Zn₂In₂S₅: space group R3m, 9 atoms in the primitive cell, 21.50 Å³ per atom, 4.47 g/cm³", "Neighbours: Zn1 and Zn2 have 4 S at 2.23 to 2.43 Å [ZnS₄ tetrahedron]. In1 has 4 S (3 at 2.46 and 1 at 2.50 Å) [InS₄ tetrahedron, angles 103 to 115°]. In2 has 6 S (3 at 2.58 and 3 at 2.67 Å) [InS₆ octahedron, angles 86 to 97°]. S1 has 3 In at 2.46 Å. S2 and S5 have 1 Zn at 2.23 to 2.43 Å and 3 In at 2.58 to 2.67 Å. S3 has 3 Zn at 2.38 Å and 1 In at 2.50 Å. S4 has 3 Zn at 2.32 Å. The shortest Zn–Zn distance is 3.85 Å and In–In 3.85 Å.", "The strongest bonds, judged by their lengths, form layers, and the shortest contact between those is Zn–S at 3.22 Å.", "Formation energy: −0.630 eV per atom, from hcp Zn (space group P6_3/mmc), fcc In (space group Fm-3m, not its usual form) and orthorhombic S₈ (space group Fddd).", "Magnetism: no moments survive from a start with parallel spins.", "Band gap (revPBE+D3): 0.30 eV, direct, at Γ. The valence bands are as high at the zone-boundary point k = (0, 0, 1.5), to within 0.01 eV. Here k is in the reciprocal axes of the conventional cell."]}, "run_times": {"this_calculation": ["revPBE+D3 single point, 4 runs (9 atoms): from 4 s (100 k-points, spin-polarised, light settings) to 6 s (200 k-points) on 4 vCPUs (AMD EPYC), summing to 20 s.", "revPBE+D3 relaxation, 2 runs (9 atoms, 200 k-points): 7 s (2 steps) and 17 s (8 steps) on 4 vCPUs (AMD EPYC).", "revPBE+D3 single point with band energies, 2 runs (9 atoms, 128 k-points): 7 s (bands at 13 k-points) and 9 s (bands at 88 k-points) on 4 vCPUs (AMD EPYC).", "s-dftd3, D3 dispersion energies at several volumes (9 atoms): 1 s on 4 vCPUs (AMD EPYC).", "Together these used 4.1 vCPU-minutes."]}}